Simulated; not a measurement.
{"formula": "ScNbMo4", "space_group": "F-43m", "property": "optical response and colour of a metal", "method": {"name": "r²SCAN", "program": "dft", "known_error": "In our tests on 21 metals, its reflectance near 633 nm missed the measured one by 4 percentage points in the median, but by 19 to 28 in copper, TiN and AuAl₂, and in an earlier test by 38 in VN."}, "notes": ["The spectrum is that of independent particles, without local fields or spin–orbit coupling. The free electrons' damping isn't calculated, but taken as 0.1 eV. The transitions between bands are smeared by 0.1 eV, and their lifetimes, which would smooth peaks and dips, are left out.", "A reflectance is a flat surface's at normal incidence, and the colour is that of its mirror reflection in daylight. They and ε are means over polarisations. The film is free-standing and has that mean ε, and the sunlight is AM1.5G. The sphere is far smaller than the wavelength, and a value for a range is a mean over photon energy.", "The lowest plasmon is taken as the first energy at which ε₁ rises through zero with an ε₂ under 2, or under 5 if that zero is sharp. The strongest peak of energy loss can lie far higher. Over 8 eV ε₁ often grazes zero, so the plasmon can be many eV wide, and another zero could have counted. Its energy hasn't been tested against measurement."], "values": {"unscreened_plasma_energy_of_free_electrons_eV": 4.79, "lowest_plasmon_eV": 10.58, "interband_onset_eV": null, "reflectance_percent": {"450 nm": 64, "550 nm": 67, "633 nm": 65, "650 nm": 65}, "permittivity_at_633_nm": {"ε1": 0.58, "ε2": 42}, "interband_ε2": {"0.5 eV": 23, "0.75 eV": 28, "1 eV": 44, "1.25 eV": 53, "1.5 eV": 51, "2 eV": 41, "3 eV": 24, "5 eV": 16}, "colour_CIELAB": {"L*": 85, "a*": -2, "b*": 2, "C*": 3}, "sunlight_absorbed_by_an_opaque_piece_percent": 36, "daylight_through_a_10_nm_film_percent": 10, "absorption_of_a_small_sphere_in_water_um2_per_um3": {"400 to 700 nm": 8.4, "700 to 1350 nm": 2.3}, "mean_interband_ε2_from_800_to_2500_nm": 41}, "structure": {"cell": {"a": 7.491}, "sites": [["Sc", "4a", 0, 0, 0], ["Nb", "4c", 0.25, 0.25, 0.25], ["Mo", "16e", 0.6249, 0.6249, 0.6249]], "relaxed_in": "r²SCAN", "starting_structure": "a calculated one from the Alexandria database"}, "ground_state": {"method": "r²SCAN", "program": "dft", "energy_above_hull_meV_per_atom": 54, "magnetic_order": "none"}, "notes_on_the_results": {"notes": ["The mean ε₁ first rises through zero at 0.63 eV, but with an ε₂ of 31 that is too damped to count as a plasmon. The lowest zero that is sharp, or has little loss, is the plasmon at 10.58 eV.", "Up to 8 eV, the mean ε₂ of the transitions between bands has a local peak of 55 at 1.2 eV. It is already over 1 at 0.3 eV, the lowest energy that is looked at, so no onset is given. A clear window, in which it stays under 1 just above the plasmon, is looked for only where the plasmon lies under 5 eV.", "The absorption of a small sphere of it in water has no strong, clear peak between 0.5 and 5 eV, but rises to 34 μm² per μm³ by 5 eV. The sphere's plasmon needs ε₁ near −3.5 and a small ε₂."]}, "run_times": {"this_property": ["r²SCAN single point with independent-particle optics (6 atoms, 8×8×8 k-mesh, 104 bands, k·p interpolation between the k-points): 32 s on 4 vCPUs (AMD EPYC)."]}}